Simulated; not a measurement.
{"material": "amorphous Y₀.₈Sc₀.₂O₁.₀₉N₀.₂₇ on GaN", "family": "amorphous insulators on GaN and silicon carbide", "design": {"channel": "GaN", "host": "Y", "guest": "Sc", "share": 0.2, "nitrogen": 0.2}, "what": "one periodic stack of amorphous Y₀.₈Sc₀.₂O₁.₀₉N₀.₂₇ and GaN(0001), with two interfaces", "formula": "Ga120Sc9Y36H18N133O57", "method": "Quenched from the melt with the learned potential PET-MAD, and partly relaxed in r²SCAN with the channel's inner planes held. The barriers use this stack's line-up, HSE06 edges for the channel, and dielectric-dependent PBE0 edges for the vibrating glass. The channel is two mirrored halves, whose backs are capped with hydrogen and face each other across a gap.", "check_against_measurements": {"summary": "Barriers for holes were compared with 18 photoemission values from three groups, mostly of simple oxides on GaN. A change of insulator within one group's values was 0.63 eV off, against 1.03 eV for predicting no change, but among the metal oxides alone it was hardly better than predicting no change. Barriers for electrons failed the same check (1.6 eV off, no better than no change), and oxynitrides, the interface's own dipole and the other properties are unchecked.", "properties": {"barrier for holes": {"bar": "missed, with an error in a change of 0.63 eV, where 0.5 was allowed and predicting no change gives 1.03", "least_change_taken_as_resolved": "0.65 eV"}}, "failed": {"barrier for electrons": "an error in a change of 1.63 eV, against a bar of 0.50 and 1.60 for predicting no change"}}, "known_limit": "Against 12 measured cases on GaN and SiC, ten of this method's conduction edges were within about 0.8 eV, as often high as low. MgO's was about 3 eV too low, and that of an oxide of Al and Ti 1.5 eV too high. So a change in the barrier for electrons between insulators was no better than predicting none.", "caveats": ["By our own rule, a cell is partly crystallised if its cations' strongest Bragg peak is over half a perfect crystal's. Glassy ones have 0.15 to 0.4 of it, and some lie between.", "The hybrid's gaps of these glasses can miss those of real films by about 2 eV either way. Silica's is 9.9 eV against a measured 8.9 (Afanas'ev and Stesmans, 2000), and MgO's barriers on GaN are 2.3 eV for holes and 0.1 for electrons, against a measured 1.2 and 2.8 (Supardan and colleagues, 2019)."], "quench_ps": 13.8, "partly_crystallised": false, "strongest_bragg_peak_of_the_cations": 0.216, "barriers_ev": {"electrons": 1.673, "holes": -0.817}, "r2scan_gap_at_one_k_point_ev": 1.126, "largest_force_left_ev_angstrom": 0.087, "structure_from_learned_potential": {"lattice_angstrom": [[9.567, 5.524, 0.0], [-9.567, 5.524, 0.0], [0.0, 0.0, 47.997]], "sites_fractional": [["Ga", 0.0065, 0.5002, 0.587], ["Ga", 0.1706, 0.8356, 0.5826], ["Ga", 0.9986, 0.0021, 0.5861], ["Ga", 0.1654, 0.3311, 0.5847], ["Ga", 0.3351, 0.6653, 0.5749], ["Ga", 0.3361, 0.1676, 0.5831], ["Ga", 0.5061, 0.5009, 0.5856], ["Ga", 0.6581, 0.8347, 0.5897], ["Ga", 0.5076, 0.011, 0.5827], ["Ga", 0.6696, 0.3338, 0.5836], ["Ga", 0.8348, 0.6686, 0.5774], ["Ga", 0.8335, 0.1659, 0.5888], ["N", 0.1667, 0.6653, 0.5703], ["N", 0.3362, 0.002, 0.5699], ["N", 0.167, 0.1661, 0.5711], ["N", 0.3368, 0.4983, 0.5711], ["N", 0.4998, 0.8367, 0.5707], ["N", 0.5034, 0.3359, 0.5705], ["N", 0.6679, 0.6729, 0.5726], ["N", 0.8276, 0.9952, 0.5733], ["N", 0.6745, 0.1708, 0.57], ["N", 0.8401, 0.5034, 0.5716], ["N", 0.0026, 0.8361, 0.5711], ["N", 0.0005, 0.3327, 0.5719], ["Ga", 0.1639, 0.6657, 0.5292], ["Ga", 0.3345, 0.001, 0.5297], ["Ga", 0.1663, 0.1662, 0.5306], ["Ga", 0.3332, 0.4964, 0.5295], ["Ga", 0.5031, 0.8365, 0.5294], ["Ga", 0.5005, 0.3333, 0.5302], ["Ga", 0.6648, 0.6682, 0.5305], ["Ga", 0.8322, 0.9999, 0.5322], ["Ga", 0.6691, 0.1675, 0.5302], ["Ga", 0.8343, 0.4985, 0.53], ["Ga", 0.0016, 0.8361, 0.5297], ["Ga", 0.999, 0.3321, 0.5314], ["N", 0.0, 0.5, 0.5171], ["N", 0.1667, 0.8333, 0.5171], ["N", 0.0, 0.0, 0.5171], ["N", 0.1667, 0.3333, 0.5171], ["N", 0.3333, 0.6667, 0.5171], ["N", 0.3333, 0.1667, 0.5171], ["N", 0.5, 0.5, 0.5171], ["N", 0.6667, 0.8333, 0.5171], ["N", 0.5, 0.0, 0.5171], ["N", 0.6667, 0.3333, 0.5171], ["N", 0.8333, 0.6667, 0.5171], ["N", 0.8333, 0.1667, 0.5171], ["Ga", 0.0, 0.5, 0.4763], ["Ga", 0.1667, 0.8333, 0.4763], ["Ga", 0.0, 0.0, 0.4763], ["Ga", 0.1667, 0.3333, 0.4763], ["Ga", 0.3333, 0.6667, 0.4763], ["Ga", 0.3333, 0.1667, 0.4763], ["Ga", 0.5, 0.5, 0.4763], ["Ga", 0.6667, 0.8333, 0.4763], ["Ga", 0.5, 0.0, 0.4763], ["Ga", 0.6667, 0.3333, 0.4763], ["Ga", 0.8333, 0.6667, 0.4763], ["Ga", 0.8333, 0.1667, 0.4763], ["N", 0.1667, 0.6667, 0.463], ["N", 0.3333, 1.0, 0.463], ["N", 0.1667, 0.1667, 0.463], ["N", 0.3333, 0.5, 0.463], ["N", 0.5, 0.8333, 0.463], ["N", 0.5, 0.3333, 0.463], ["N", 0.6667, 0.6667, 0.463], ["N", 0.8333, 1.0, 0.463], ["N", 0.6667, 0.1667, 0.463], ["N", 0.8333, 0.5, 0.463], ["N", 0.0, 0.8333, 0.463], ["N", 1.0, 0.3333, 0.463], ["Ga", 0.1667, 0.6667, 0.4222], ["Ga", 0.3333, 1.0, 0.4222], ["Ga", 0.1667, 0.1667, 0.4222], ["Ga", 0.3333, 0.5, 0.4222], ["Ga", 0.5, 0.8333, 0.4222], ["Ga", 0.5, 0.3333, 0.4222], ["Ga", 0.6667, 0.6667, 0.4222], ["Ga", 0.8333, 1.0, 0.4222], ["Ga", 0.6667, 0.1667, 0.4222], ["Ga", 0.8333, 0.5, 0.4222], ["Ga", 0.0, 0.8333, 0.4222], ["Ga", 1.0, 0.3333, 0.4222], ["N", 0.0, 0.5, 0.4089], ["N", 0.1667, 0.8333, 0.4089], ["N", 0.0, 0.0, 0.4089], ["N", 0.1667, 0.3333, 0.4089], ["N", 0.3333, 0.6667, 0.4089], ["N", 0.3333, 0.1667, 0.4089], ["N", 0.5, 0.5, 0.4089], ["N", 0.6667, 0.8333, 0.4089], ["N", 0.5, 0.0, 0.4089], ["N", 0.6667, 0.3333, 0.4089], ["N", 0.8333, 0.6667, 0.4089], ["N", 0.8333, 0.1667, 0.4089], ["Ga", 0.0, 0.5, 0.3681], ["Ga", 0.1667, 0.8333, 0.3681], ["Ga", 0.0, 0.0, 0.3681], ["Ga", 0.1667, 0.3333, 0.3681], ["Ga", 0.3333, 0.6667, 0.3681], ["Ga", 0.3333, 0.1667, 0.3681], ["Ga", 0.5, 0.5, 0.3681], ["Ga", 0.6667, 0.8333, 0.3681], ["Ga", 0.5, 0.0, 0.3681], ["Ga", 0.6667, 0.3333, 0.3681], ["Ga", 0.8333, 0.6667, 0.3681], ["Ga", 0.8333, 0.1667, 0.3681], ["N", 0.1667, 0.6667, 0.3548], ["N", 0.3333, 1.0, 0.3548], ["N", 0.1667, 0.1667, 0.3548], ["N", 0.3333, 0.5, 0.3548], ["N", 0.5, 0.8333, 0.3548], ["N", 0.5, 0.3333, 0.3548], ["N", 0.6667, 0.6667, 0.3548], ["N", 0.8333, 1.0, 0.3548], ["N", 0.6667, 0.1667, 0.3548], ["N", 0.8333, 0.5, 0.3548], ["N", 0.0, 0.8333, 0.3548], ["N", 1.0, 0.3333, 0.3548], ["H", 0.3333, 1.0, 0.3335], ["H", 0.1667, 0.1667, 0.3335], ["H", 0.3333, 0.5, 0.3335], ["H", 0.5, 0.8333, 0.3335], ["H", 0.6667, 0.6667, 0.3335], ["H", 0.6667, 0.1667, 0.3335], ["H", 0.8333, 0.5, 0.3335], ["H", 0.0, 0.8333, 0.3335], ["H", 1.0, 0.3333, 0.3335], ["Ga", 0.995, 0.5003, 0.9991], ["Ga", 0.1664, 0.8338, 0.0069], ["Ga", 0.0031, 0.0021, 0.9999], ["Ga", 0.1626, 0.3321, 0.9989], ["Ga", 0.3401, 0.6679, 0.9956], ["Ga", 0.3301, 0.1718, 0.0014], ["Ga", 0.5008, 0.5003, 0.0079], ["Ga", 0.67, 0.8386, 0.9982], ["Ga", 0.4974, 0.0017, 0.9994], ["Ga", 0.666, 0.3309, 0.9985], ["Ga", 0.8328, 0.6654, 0.0002], ["Ga", 0.8331, 0.1665, 0.9977], ["N", 0.1708, 0.6664, 0.0112], ["N", 0.3318, 0.0034, 0.0139], ["N", 0.1645, 0.1693, 0.0143], ["N", 0.3321, 0.5007, 0.0125], ["N", 0.5002, 0.8346, 0.0119], ["N", 0.5023, 0.334, 0.0144], ["N", 0.6672, 0.6705, 0.0133], ["N", 0.8354, 0.0013, 0.0128], ["N", 0.6654, 0.1655, 0.0127], ["N", 0.8291, 0.4983, 0.0135], ["N", 0.9985, 0.8319, 0.0142], ["N", 0.9989, 0.3359, 0.013], ["Ga", 0.1673, 0.6643, 0.0539], ["Ga", 0.3351, 0.0018, 0.055], ["Ga", 0.1659, 0.1672, 0.0544], ["Ga", 0.3307, 0.4999, 0.0543], ["Ga", 0.5001, 0.8333, 0.053], ["Ga", 0.5012, 0.332, 0.0552], ["Ga", 0.6687, 0.6696, 0.0548], ["Ga", 0.8336, 0.001, 0.0535], ["Ga", 0.6675, 0.1667, 0.0534], ["Ga", 0.8326, 0.4991, 0.0539], ["Ga", 0.9986, 0.8336, 0.055], ["Ga", 0.9991, 0.3327, 0.0535], ["N", 0.0, 0.5, 0.0674], ["N", 0.1667, 0.8333, 0.0674], ["N", 0.0, 0.0, 0.0674], ["N", 0.1667, 0.3333, 0.0674], ["N", 0.3333, 0.6667, 0.0674], ["N", 0.3333, 0.1667, 0.0674], ["N", 0.5, 0.5, 0.0674], ["N", 0.6667, 0.8333, 0.0674], ["N", 0.5, 0.0, 0.0674], ["N", 0.6667, 0.3333, 0.0674], ["N", 0.8333, 0.6667, 0.0674], ["N", 0.8333, 0.1667, 0.0674], ["Ga", 0.0, 0.5, 0.1082], ["Ga", 0.1667, 0.8333, 0.1082], ["Ga", 0.0, 0.0, 0.1082], ["Ga", 0.1667, 0.3333, 0.1082], ["Ga", 0.3333, 0.6667, 0.1082], ["Ga", 0.3333, 0.1667, 0.1082], ["Ga", 0.5, 0.5, 0.1082], ["Ga", 0.6667, 0.8333, 0.1082], ["Ga", 0.5, 0.0, 0.1082], ["Ga", 0.6667, 0.3333, 0.1082], ["Ga", 0.8333, 0.6667, 0.1082], ["Ga", 0.8333, 0.1667, 0.1082], ["N", 0.1667, 0.6667, 0.1216], ["N", 0.3333, 1.0, 0.1216], ["N", 0.1667, 0.1667, 0.1216], ["N", 0.3333, 0.5, 0.1216], ["N", 0.5, 0.8333, 0.1216], ["N", 0.5, 0.3333, 0.1216], ["N", 0.6667, 0.6667, 0.1216], ["N", 0.8333, 1.0, 0.1216], ["N", 0.6667, 0.1667, 0.1216], ["N", 0.8333, 0.5, 0.1216], ["N", 0.0, 0.8333, 0.1216], ["N", 1.0, 0.3333, 0.1216], ["Ga", 0.1667, 0.6667, 0.1623], ["Ga", 0.3333, 1.0, 0.1623], ["Ga", 0.1667, 0.1667, 0.1623], ["Ga", 0.3333, 0.5, 0.1623], ["Ga", 0.5, 0.8333, 0.1623], ["Ga", 0.5, 0.3333, 0.1623], ["Ga", 0.6667, 0.6667, 0.1623], ["Ga", 0.8333, 1.0, 0.1623], ["Ga", 0.6667, 0.1667, 0.1623], ["Ga", 0.8333, 0.5, 0.1623], ["Ga", 0.0, 0.8333, 0.1623], ["Ga", 1.0, 0.3333, 0.1623], ["N", 0.0, 0.5, 0.1757], ["N", 0.1667, 0.8333, 0.1757], ["N", 0.0, 0.0, 0.1757], ["N", 0.1667, 0.3333, 0.1757], ["N", 0.3333, 0.6667, 0.1757], ["N", 0.3333, 0.1667, 0.1757], ["N", 0.5, 0.5, 0.1757], ["N", 0.6667, 0.8333, 0.1757], ["N", 0.5, 0.0, 0.1757], ["N", 0.6667, 0.3333, 0.1757], ["N", 0.8333, 0.6667, 0.1757], ["N", 0.8333, 0.1667, 0.1757], ["Ga", 0.0, 0.5, 0.2164], ["Ga", 0.1667, 0.8333, 0.2164], ["Ga", 0.0, 0.0, 0.2164], ["Ga", 0.1667, 0.3333, 0.2164], ["Ga", 0.3333, 0.6667, 0.2164], ["Ga", 0.3333, 0.1667, 0.2164], ["Ga", 0.5, 0.5, 0.2164], ["Ga", 0.6667, 0.8333, 0.2164], ["Ga", 0.5, 0.0, 0.2164], ["Ga", 0.6667, 0.3333, 0.2164], ["Ga", 0.8333, 0.6667, 0.2164], ["Ga", 0.8333, 0.1667, 0.2164], ["N", 0.1667, 0.6667, 0.2298], ["N", 0.3333, 1.0, 0.2298], ["N", 0.1667, 0.1667, 0.2298], ["N", 0.3333, 0.5, 0.2298], ["N", 0.5, 0.8333, 0.2298], ["N", 0.5, 0.3333, 0.2298], ["N", 0.6667, 0.6667, 0.2298], ["N", 0.8333, 1.0, 0.2298], ["N", 0.6667, 0.1667, 0.2298], ["N", 0.8333, 0.5, 0.2298], ["N", 0.0, 0.8333, 0.2298], ["N", 1.0, 0.3333, 0.2298], ["H", 0.3333, 1.0, 0.251], ["H", 0.1667, 0.1667, 0.251], ["H", 0.3333, 0.5, 0.251], ["H", 0.5, 0.8333, 0.251], ["H", 0.6667, 0.6667, 0.251], ["H", 0.6667, 0.1667, 0.251], ["H", 0.8333, 0.5, 0.251], ["H", 0.0, 0.8333, 0.251], ["H", 1.0, 0.3333, 0.251], ["O", 0.0809, 0.2667, 0.788], ["Y", 0.5286, 0.8703, 0.9351], ["Y", 0.779, 0.8763, 0.8034], ["N", 0.652, 0.2945, 0.8016], ["Y", 0.9871, 0.6677, 0.8716], ["O", 0.5275, 0.7996, 0.8149], ["O", 0.376, 0.668, 0.9579], ["Y", 0.706, 0.3489, 0.7053], ["O", 0.8383, 0.9833, 0.6779], ["O", 0.2533, 0.685, 0.6718], ["O", 0.0108, 0.9924, 0.8057], ["O", 0.0782, 0.7001, 0.7983], ["Sc", 0.6734, 0.6769, 0.7474], ["O", 0.4653, 0.9984, 0.9616], ["Y", 0.0904, 0.4059, 0.8789], ["N", 0.2032, 0.1793, 0.6709], ["O", 0.0158, 0.005, 0.6236], ["Y", 0.444, 0.2113, 0.7679], ["Y", 0.7177, 0.2057, 0.8812], ["O", 0.0315, 0.5047, 0.6248], ["O", 0.0712, 0.9168, 0.7389], ["O", 0.0263, 0.9927, 0.9625], ["Y", 0.1758, 0.9422, 0.8169], ["Y", 0.7892, 0.5004, 0.9346], ["O", 0.3853, 0.9056, 0.841], ["N", 0.0267, 0.2292, 0.8481], ["Y", 0.0207, 0.6262, 0.6835], ["Y", 0.7459, 0.045, 0.7353], ["O", 0.6825, 0.3308, 0.6209], ["O", 0.1975, 0.4986, 0.7304], ["O", 0.8556, 0.6887, 0.9037], ["Y", 0.8548, 0.8475, 0.9366], ["Y", 0.889, 0.2244, 0.8128], ["O", 0.2816, 0.5188, 0.8084], ["O", 0.3182, 0.1174, 0.9127], ["N", 0.7196, 0.6574, 0.7883], ["Y", 0.1682, 0.9822, 0.6494], ["O", 0.266, 0.2433, 0.7474], ["O", 0.5135, 0.3381, 0.6693], ["O", 0.5885, 0.8144, 0.626], ["O", 0.1881, 0.8315, 0.6202], ["Sc", 0.985, 0.345, 0.9429], ["N", 0.3425, 0.9814, 0.7816], ["O", 0.9726, 0.0277, 0.9078], ["O", 0.7553, 0.8375, 0.8507], ["N", 0.4883, 0.2021, 0.7228], ["O", 0.3016, 0.8196, 0.7226], ["Y", 0.3855, 0.674, 0.7107], ["Sc", 0.4658, 0.1601, 0.9418], ["N", 0.8393, 0.1669, 0.6275], ["Y", 0.3497, 0.2916, 0.7041], ["O", 0.2176, 0.3715, 0.9076], ["Y", 0.2713, 0.4314, 0.7646], ["Y", 0.9711, 0.9961, 0.8646], ["Y", 0.6766, 0.998, 0.6557], ["N", 0.5434, 0.01, 0.8979], ["O", 0.4124, 0.3723, 0.7931], ["Y", 0.627, 0.5656, 0.6646], ["Y", 0.3578, 0.8287, 0.6385], ["O", 0.6422, 0.32, 0.9602], ["Y", 0.2251, 0.293, 0.8249], ["Sc", 0.9954, 0.3619, 0.7199], ["N", 0.3981, 0.5092, 0.6792], ["Y", 0.1627, 0.8023, 0.7543], ["N", 0.5295, 0.7135, 0.8995], ["Sc", 0.85, 0.3499, 0.6454], ["Sc", 0.5315, 0.3204, 0.8336], ["O", 0.9559, 0.5402, 0.7236], ["Y", 0.0534, 0.0838, 0.7602], ["Y", 0.4089, 0.5258, 0.9283], ["O", 0.7996, 0.5604, 0.8457], ["O", 0.4877, 0.474, 0.8471], ["Y", 0.2577, 0.6945, 0.8209], ["O", 0.8074, 0.4984, 0.6685], ["O", 0.7485, 0.0505, 0.7845], ["O", 0.6684, 0.1898, 0.6719], ["O", 0.3518, 0.1681, 0.6215], ["N", 0.1078, 0.8929, 0.8606], ["O", 0.5167, 0.4999, 0.6232], ["Y", 0.6495, 0.6097, 0.8796], ["O", 0.3231, 0.1588, 0.834], ["O", 0.8418, 0.177, 0.96], ["Y", 0.0032, 0.1564, 0.6541], ["O", 0.3384, 0.1981, 0.9641], ["O", 0.1389, 0.599, 0.857], ["O", 0.8018, 0.8829, 0.7489], ["O", 0.7101, 0.0889, 0.8422], ["O", 0.8311, 0.6706, 0.9625], ["Y", 0.5097, 0.5887, 0.8096], ["Y", 0.3589, 0.0417, 0.875], ["N", 0.9094, 0.3892, 0.9038], ["O", 0.5675, 0.9221, 0.7028], ["Y", 0.5646, 0.8698, 0.8643], ["O", 0.3708, 0.9927, 0.6663], ["O", 0.5203, 0.0239, 0.621], ["O", 0.5789, 0.4817, 0.9177], ["O", 0.5592, 0.2467, 0.868], ["O", 0.9712, 0.1573, 0.728], ["O", 0.4747, 0.6247, 0.7505], ["O", 0.7238, 0.6605, 0.7074], ["Sc", 0.5268, 0.1877, 0.6447], ["O", 0.1582, 0.335, 0.9608], ["Y", 0.8242, 0.5437, 0.8024], ["Y", 0.9133, 0.8778, 0.7055], ["Y", 0.166, 0.1648, 0.9333], ["O", 0.9692, 0.4957, 0.9613], ["O", 0.7897, 0.2534, 0.7317], ["Y", 0.1956, 0.4833, 0.6561], ["Y", 0.5449, 0.0234, 0.8065], ["Sc", 0.4371, 0.0055, 0.7061], ["N", 0.9974, 0.3678, 0.6771], ["Sc", 0.35, 0.3283, 0.6427], ["O", 0.023, 0.82, 0.6771], ["O", 0.6855, 0.8499, 0.9599], ["O", 0.1888, 0.3381, 0.6229]]}, "structure_after_r2scan": {"lattice_angstrom": [[9.567, 5.524, 0.0], [-9.567, 5.524, 0.0], [0.0, 0.0, 47.997]], "sites_fractional": [["Ga", 0.0058, 0.4985, 0.5871], ["Ga", 0.1698, 0.8343, 0.5832], ["Ga", 0.9981, 0.0009, 0.5863], ["Ga", 0.1649, 0.3298, 0.5851], ["Ga", 0.3357, 0.6652, 0.5757], ["Ga", 0.3348, 0.1662, 0.5838], ["Ga", 0.5057, 0.4991, 0.5864], ["Ga", 0.656, 0.833, 0.5895], ["Ga", 0.5062, 0.0092, 0.5833], ["Ga", 0.6681, 0.3319, 0.5841], ["Ga", 0.8347, 0.6679, 0.5782], ["Ga", 0.8326, 0.1643, 0.5889], ["N", 0.1666, 0.6645, 0.5705], ["N", 0.3351, 0.0009, 0.5702], ["N", 0.1667, 0.1653, 0.5711], ["N", 0.337, 0.4978, 0.5714], ["N", 0.4994, 0.8366, 0.5703], ["N", 0.5023, 0.3343, 0.5707], ["N", 0.6671, 0.671, 0.5726], ["N", 0.8271, 0.9936, 0.5731], ["N", 0.6728, 0.1693, 0.5702], ["N", 0.839, 0.502, 0.5718], ["N", 0.0024, 0.8349, 0.5711], ["N", 0.0006, 0.3318, 0.5719], ["Ga", 0.1641, 0.6657, 0.5297], ["Ga", 0.3345, 0.0011, 0.5302], ["Ga", 0.1665, 0.1662, 0.5309], ["Ga", 0.3333, 0.4964, 0.53], ["Ga", 0.5028, 0.8366, 0.5297], ["Ga", 0.5003, 0.3331, 0.5307], ["Ga", 0.6648, 0.668, 0.5309], ["Ga", 0.8321, 0.9997, 0.5324], ["Ga", 0.6688, 0.1673, 0.5306], ["Ga", 0.8341, 0.4983, 0.5304], ["Ga", 0.0015, 0.8359, 0.5301], ["Ga", 0.999, 0.3318, 0.5316], ["N", 0.0, 0.5, 0.5171], ["N", 0.1667, 0.8333, 0.5171], ["N", 0.0, 0.0, 0.5171], ["N", 0.1667, 0.3333, 0.5171], ["N", 0.3333, 0.6667, 0.5171], ["N", 0.3333, 0.1667, 0.5171], ["N", 0.5, 0.5, 0.5171], ["N", 0.6667, 0.8333, 0.5171], ["N", 0.5, 0.0, 0.5171], ["N", 0.6667, 0.3333, 0.5171], ["N", 0.8333, 0.6667, 0.5171], ["N", 0.8333, 0.1667, 0.5171], ["Ga", 0.0, 0.5, 0.4763], ["Ga", 0.1667, 0.8333, 0.4763], ["Ga", 0.0, 0.0, 0.4763], ["Ga", 0.1667, 0.3333, 0.4763], ["Ga", 0.3333, 0.6667, 0.4763], ["Ga", 0.3333, 0.1667, 0.4763], ["Ga", 0.5, 0.5, 0.4763], ["Ga", 0.6667, 0.8333, 0.4763], ["Ga", 0.5, 0.0, 0.4763], ["Ga", 0.6667, 0.3333, 0.4763], ["Ga", 0.8333, 0.6667, 0.4763], ["Ga", 0.8333, 0.1667, 0.4763], ["N", 0.1667, 0.6667, 0.463], ["N", 0.3333, 1.0, 0.463], ["N", 0.1667, 0.1667, 0.463], ["N", 0.3333, 0.5, 0.463], ["N", 0.5, 0.8333, 0.463], ["N", 0.5, 0.3333, 0.463], ["N", 0.6667, 0.6667, 0.463], ["N", 0.8333, 1.0, 0.463], ["N", 0.6667, 0.1667, 0.463], ["N", 0.8333, 0.5, 0.463], ["N", 0.0, 0.8333, 0.463], ["N", 1.0, 0.3333, 0.463], ["Ga", 0.1667, 0.6667, 0.4222], ["Ga", 0.3333, 1.0, 0.4222], ["Ga", 0.1667, 0.1667, 0.4222], ["Ga", 0.3333, 0.5, 0.4222], ["Ga", 0.5, 0.8333, 0.4222], ["Ga", 0.5, 0.3333, 0.4222], ["Ga", 0.6667, 0.6667, 0.4222], ["Ga", 0.8333, 1.0, 0.4222], ["Ga", 0.6667, 0.1667, 0.4222], ["Ga", 0.8333, 0.5, 0.4222], ["Ga", 0.0, 0.8333, 0.4222], ["Ga", 1.0, 0.3333, 0.4222], ["N", 0.0, 0.5, 0.4089], ["N", 0.1667, 0.8333, 0.4089], ["N", 0.0, 0.0, 0.4089], ["N", 0.1667, 0.3333, 0.4089], ["N", 0.3333, 0.6667, 0.4089], ["N", 0.3333, 0.1667, 0.4089], ["N", 0.5, 0.5, 0.4089], ["N", 0.6667, 0.8333, 0.4089], ["N", 0.5, 0.0, 0.4089], ["N", 0.6667, 0.3333, 0.4089], ["N", 0.8333, 0.6667, 0.4089], ["N", 0.8333, 0.1667, 0.4089], ["Ga", 0.0, 0.5, 0.3681], ["Ga", 0.1667, 0.8333, 0.3681], ["Ga", 0.0, 0.0, 0.3681], ["Ga", 0.1667, 0.3333, 0.3681], ["Ga", 0.3333, 0.6667, 0.3681], ["Ga", 0.3333, 0.1667, 0.3681], ["Ga", 0.5, 0.5, 0.3681], ["Ga", 0.6667, 0.8333, 0.3681], ["Ga", 0.5, 0.0, 0.3681], ["Ga", 0.6667, 0.3333, 0.3681], ["Ga", 0.8333, 0.6667, 0.3681], ["Ga", 0.8333, 0.1667, 0.3681], ["N", 0.1667, 0.6667, 0.3548], ["N", 0.3333, 1.0, 0.3548], ["N", 0.1667, 0.1667, 0.3548], ["N", 0.3333, 0.5, 0.3548], ["N", 0.5, 0.8333, 0.3548], ["N", 0.5, 0.3333, 0.3548], ["N", 0.6667, 0.6667, 0.3548], ["N", 0.8333, 1.0, 0.3548], ["N", 0.6667, 0.1667, 0.3548], ["N", 0.8333, 0.5, 0.3548], ["N", 0.0, 0.8333, 0.3548], ["N", 1.0, 0.3333, 0.3548], ["H", 0.3333, 1.0, 0.3335], ["H", 0.1667, 0.1667, 0.3335], ["H", 0.3333, 0.5, 0.3335], ["H", 0.5, 0.8333, 0.3335], ["H", 0.6667, 0.6667, 0.3335], ["H", 0.6667, 0.1667, 0.3335], ["H", 0.8333, 0.5, 0.3335], ["H", 0.0, 0.8333, 0.3335], ["H", 1.0, 0.3333, 0.3335], ["Ga", 0.9938, 0.4981, 0.999], ["Ga", 0.1658, 0.8336, 0.0062], ["Ga", 0.0019, 0.0006, 0.9999], ["Ga", 0.1606, 0.3301, 0.999], ["Ga", 0.3394, 0.6663, 0.9957], ["Ga", 0.3294, 0.1709, 0.0012], ["Ga", 0.4999, 0.4995, 0.0073], ["Ga", 0.6691, 0.8379, 0.9984], ["Ga", 0.4963, 0.0002, 0.9995], ["Ga", 0.6646, 0.3293, 0.9985], ["Ga", 0.8317, 0.6637, 0.0003], ["Ga", 0.8315, 0.1653, 0.9981], ["N", 0.1698, 0.6658, 0.0113], ["N", 0.3309, 0.0027, 0.014], ["N", 0.1637, 0.1679, 0.0144], ["N", 0.3309, 0.4989, 0.0128], ["N", 0.4994, 0.8336, 0.0122], ["N", 0.5014, 0.3335, 0.0145], ["N", 0.6662, 0.6695, 0.0135], ["N", 0.835, 0.0006, 0.0131], ["N", 0.6639, 0.1642, 0.013], ["N", 0.8284, 0.4967, 0.0137], ["N", 0.9979, 0.8306, 0.0143], ["N", 0.9975, 0.3345, 0.0134], ["Ga", 0.1672, 0.6644, 0.0536], ["Ga", 0.3348, 0.0016, 0.0547], ["Ga", 0.1657, 0.167, 0.0542], ["Ga", 0.3306, 0.4996, 0.0541], ["Ga", 0.5002, 0.8334, 0.053], ["Ga", 0.5011, 0.3321, 0.0549], ["Ga", 0.6683, 0.6693, 0.0545], ["Ga", 0.8336, 0.0009, 0.0534], ["Ga", 0.6672, 0.1666, 0.0533], ["Ga", 0.8324, 0.4988, 0.0537], ["Ga", 0.9986, 0.8335, 0.0548], ["Ga", 0.9989, 0.3326, 0.0534], ["N", 0.0, 0.5, 0.0674], ["N", 0.1667, 0.8333, 0.0674], ["N", 0.0, 0.0, 0.0674], ["N", 0.1667, 0.3333, 0.0674], ["N", 0.3333, 0.6667, 0.0674], ["N", 0.3333, 0.1667, 0.0674], ["N", 0.5, 0.5, 0.0674], ["N", 0.6667, 0.8333, 0.0674], ["N", 0.5, 0.0, 0.0674], ["N", 0.6667, 0.3333, 0.0674], ["N", 0.8333, 0.6667, 0.0674], ["N", 0.8333, 0.1667, 0.0674], ["Ga", 0.0, 0.5, 0.1082], ["Ga", 0.1667, 0.8333, 0.1082], ["Ga", 0.0, 0.0, 0.1082], ["Ga", 0.1667, 0.3333, 0.1082], ["Ga", 0.3333, 0.6667, 0.1082], ["Ga", 0.3333, 0.1667, 0.1082], ["Ga", 0.5, 0.5, 0.1082], ["Ga", 0.6667, 0.8333, 0.1082], ["Ga", 0.5, 0.0, 0.1082], ["Ga", 0.6667, 0.3333, 0.1082], ["Ga", 0.8333, 0.6667, 0.1082], ["Ga", 0.8333, 0.1667, 0.1082], ["N", 0.1667, 0.6667, 0.1216], ["N", 0.3333, 1.0, 0.1216], ["N", 0.1667, 0.1667, 0.1216], ["N", 0.3333, 0.5, 0.1216], ["N", 0.5, 0.8333, 0.1216], ["N", 0.5, 0.3333, 0.1216], ["N", 0.6667, 0.6667, 0.1216], ["N", 0.8333, 1.0, 0.1216], ["N", 0.6667, 0.1667, 0.1216], ["N", 0.8333, 0.5, 0.1216], ["N", 0.0, 0.8333, 0.1216], ["N", 1.0, 0.3333, 0.1216], ["Ga", 0.1667, 0.6667, 0.1623], ["Ga", 0.3333, 1.0, 0.1623], ["Ga", 0.1667, 0.1667, 0.1623], ["Ga", 0.3333, 0.5, 0.1623], ["Ga", 0.5, 0.8333, 0.1623], ["Ga", 0.5, 0.3333, 0.1623], ["Ga", 0.6667, 0.6667, 0.1623], ["Ga", 0.8333, 1.0, 0.1623], ["Ga", 0.6667, 0.1667, 0.1623], ["Ga", 0.8333, 0.5, 0.1623], ["Ga", 0.0, 0.8333, 0.1623], ["Ga", 1.0, 0.3333, 0.1623], ["N", 0.0, 0.5, 0.1757], ["N", 0.1667, 0.8333, 0.1757], ["N", 0.0, 0.0, 0.1757], ["N", 0.1667, 0.3333, 0.1757], ["N", 0.3333, 0.6667, 0.1757], ["N", 0.3333, 0.1667, 0.1757], ["N", 0.5, 0.5, 0.1757], ["N", 0.6667, 0.8333, 0.1757], ["N", 0.5, 0.0, 0.1757], ["N", 0.6667, 0.3333, 0.1757], ["N", 0.8333, 0.6667, 0.1757], ["N", 0.8333, 0.1667, 0.1757], ["Ga", 0.0, 0.5, 0.2164], ["Ga", 0.1667, 0.8333, 0.2164], ["Ga", 0.0, 0.0, 0.2164], ["Ga", 0.1667, 0.3333, 0.2164], ["Ga", 0.3333, 0.6667, 0.2164], ["Ga", 0.3333, 0.1667, 0.2164], ["Ga", 0.5, 0.5, 0.2164], ["Ga", 0.6667, 0.8333, 0.2164], ["Ga", 0.5, 0.0, 0.2164], ["Ga", 0.6667, 0.3333, 0.2164], ["Ga", 0.8333, 0.6667, 0.2164], ["Ga", 0.8333, 0.1667, 0.2164], ["N", 0.1667, 0.6667, 0.2298], ["N", 0.3333, 1.0, 0.2298], ["N", 0.1667, 0.1667, 0.2298], ["N", 0.3333, 0.5, 0.2298], ["N", 0.5, 0.8333, 0.2298], ["N", 0.5, 0.3333, 0.2298], ["N", 0.6667, 0.6667, 0.2298], ["N", 0.8333, 1.0, 0.2298], ["N", 0.6667, 0.1667, 0.2298], ["N", 0.8333, 0.5, 0.2298], ["N", 0.0, 0.8333, 0.2298], ["N", 1.0, 0.3333, 0.2298], ["H", 0.3333, 1.0, 0.251], ["H", 0.1667, 0.1667, 0.251], ["H", 0.3333, 0.5, 0.251], ["H", 0.5, 0.8333, 0.251], ["H", 0.6667, 0.6667, 0.251], ["H", 0.6667, 0.1667, 0.251], ["H", 0.8333, 0.5, 0.251], ["H", 0.0, 0.8333, 0.251], ["H", 1.0, 0.3333, 0.251], ["O", 0.051, 0.2565, 0.7848], ["Y", 0.526, 0.8665, 0.935], ["Y", 0.7697, 0.8695, 0.8046], ["N", 0.6537, 0.2911, 0.8044], ["Y", 0.9928, 0.6692, 0.8745], ["O", 0.5091, 0.783, 0.8169], ["O", 0.3754, 0.6626, 0.9585], ["Y", 0.7014, 0.3402, 0.7056], ["O", 0.8304, 0.9654, 0.6748], ["O", 0.2465, 0.6776, 0.6726], ["O", 0.0104, 0.9976, 0.8068], ["O", 0.073, 0.6934, 0.7997], ["Sc", 0.6653, 0.6685, 0.7488], ["O", 0.4606, 0.9933, 0.962], ["Y", 0.0782, 0.3937, 0.8786], ["N", 0.1991, 0.1728, 0.6714], ["O", 0.0146, 0.9993, 0.6235], ["Y", 0.4358, 0.2049, 0.768], ["Y", 0.7057, 0.2001, 0.88], ["O", 0.029, 0.4997, 0.6247], ["O", 0.0558, 0.9026, 0.7403], ["O", 0.0244, 0.9868, 0.9629], ["Y", 0.1664, 0.9314, 0.8189], ["Y", 0.7855, 0.4948, 0.9345], ["O", 0.3664, 0.8954, 0.8409], ["N", 0.0022, 0.2205, 0.8474], ["Y", 0.0162, 0.6209, 0.6851], ["Y", 0.7281, 0.0283, 0.7363], ["O", 0.678, 0.3264, 0.6213], ["O", 0.1871, 0.4837, 0.7294], ["O", 0.8551, 0.6854, 0.9056], ["Y", 0.851, 0.8422, 0.9368], ["Y", 0.8571, 0.2181, 0.8111], ["O", 0.2623, 0.4984, 0.809], ["O", 0.3106, 0.1092, 0.9138], ["N", 0.709, 0.6498, 0.7903], ["Y", 0.1632, 0.9765, 0.6503], ["O", 0.2553, 0.2347, 0.7479], ["O", 0.5107, 0.3323, 0.6704], ["O", 0.579, 0.8086, 0.625], ["O", 0.1845, 0.8269, 0.6207], ["Sc", 0.9789, 0.3386, 0.9425], ["N", 0.3336, 0.9809, 0.7823], ["O", 0.9663, 0.0253, 0.9088], ["O", 0.7497, 0.8352, 0.852], ["N", 0.4791, 0.1908, 0.7233], ["O", 0.29, 0.8084, 0.7235], ["Y", 0.3771, 0.6633, 0.7108], ["Sc", 0.4622, 0.1546, 0.9415], ["N", 0.836, 0.1615, 0.6273], ["Y", 0.3437, 0.2866, 0.7046], ["O", 0.2068, 0.3643, 0.9082], ["Y", 0.2573, 0.4218, 0.7646], ["Y", 0.9635, 0.9929, 0.8655], ["Y", 0.6726, 0.9926, 0.6549], ["N", 0.5346, 0.0052, 0.8983], ["O", 0.3957, 0.3533, 0.7952], ["Y", 0.6233, 0.5596, 0.6659], ["Y", 0.3528, 0.8235, 0.6395], ["O", 0.6378, 0.316, 0.9607], ["Y", 0.1813, 0.2576, 0.8211], ["Sc", 0.9835, 0.3437, 0.7192], ["N", 0.3924, 0.5003, 0.6792], ["Y", 0.1626, 0.805, 0.7563], ["N", 0.5294, 0.7126, 0.9004], ["Sc", 0.8458, 0.3448, 0.6456], ["Sc", 0.5072, 0.3063, 0.8334], ["O", 0.935, 0.5107, 0.7223], ["Y", 0.0402, 0.073, 0.7595], ["Y", 0.4066, 0.5227, 0.927], ["O", 0.8121, 0.571, 0.8485], ["O", 0.5065, 0.4793, 0.8474], ["Y", 0.2462, 0.6783, 0.8223], ["O", 0.8049, 0.4933, 0.6689], ["O", 0.7256, 0.0349, 0.7851], ["O", 0.6674, 0.1854, 0.6714], ["O", 0.3487, 0.1648, 0.6221], ["N", 0.0993, 0.8898, 0.8627], ["O", 0.5182, 0.4955, 0.6237], ["Y", 0.6563, 0.6113, 0.8794], ["O", 0.3012, 0.1484, 0.8361], ["O", 0.835, 0.1732, 0.9607], ["Y", 0.9986, 0.1497, 0.6547], ["O", 0.3373, 0.1972, 0.9642], ["O", 0.1376, 0.594, 0.8596], ["O", 0.79, 0.8733, 0.751], ["O", 0.6903, 0.0756, 0.842], ["O", 0.8269, 0.6652, 0.963], ["Y", 0.4933, 0.5727, 0.81], ["Y", 0.3474, 0.0347, 0.8757], ["N", 0.8993, 0.3798, 0.9045], ["O", 0.5574, 0.9108, 0.7033], ["Y", 0.5549, 0.8614, 0.8646], ["O", 0.367, 0.9871, 0.6667], ["O", 0.5152, 0.0193, 0.6214], ["O", 0.5773, 0.4793, 0.9181], ["O", 0.5441, 0.2379, 0.868], ["O", 0.9522, 0.1284, 0.7253], ["O", 0.4641, 0.6116, 0.7514], ["O", 0.7167, 0.6556, 0.7085], ["Sc", 0.5223, 0.1829, 0.6454], ["O", 0.1503, 0.3278, 0.9613], ["Y", 0.8175, 0.5402, 0.8055], ["Y", 0.9041, 0.8728, 0.7058], ["Y", 0.1615, 0.1606, 0.9334], ["O", 0.9683, 0.4916, 0.9615], ["O", 0.7794, 0.2356, 0.7314], ["Y", 0.1894, 0.4774, 0.6561], ["Y", 0.5256, 0.0066, 0.8073], ["Sc", 0.4274, 0.9948, 0.7067], ["N", 0.992, 0.3546, 0.6766], ["Sc", 0.3479, 0.3255, 0.6438], ["O", 0.0207, 0.8162, 0.6788], ["O", 0.6839, 0.848, 0.9605], ["O", 0.1883, 0.3346, 0.6231]]}, "definitions": "The barrier for holes is the channel's valence edge less the insulator's, and that for electrons is the insulator's conduction edge less the channel's. By our own rule, the glass's valence edge passes over one filled level for every 20 anions, which in oxides usually puts it 0.2 to 0.7 eV under the highest, and with nitrogen can put it further. Its conduction edge passes over up to as many empty levels that are spread over fewer than ten atoms.", "run_times": ["r²SCAN and HSE06 on the channel's crystal (4 atoms): 11 s on 16 vCPUs (Intel Xeon).", "melt, quench and vibrations of the glass with PET-MAD, 6 runs (104 atoms): 1,548 to 1,673 s each on 4 vCPUs (AMD EPYC).", "r²SCAN relaxation of the glass in the DFT code, 6 runs (104 atoms): 219 to 1,127 s each on 16 vCPUs (Intel Xeon).", "levels of the glass in the DFT code, once with HSE06 and twice with dielectric-dependent PBE0, 6 runs (104 atoms): 398 to 725 s each on 16 vCPUs (Intel Xeon).", "melt and quench of the insulator on the channel with PET-MAD, 10 runs (283 atoms): 1,204 to 2,532 s each on 16 vCPUs (AMD EPYC).", "r²SCAN relaxation of the stack in the DFT code, 10 runs (373 atoms): 457 to 1,214 s each on 16 vCPUs (Intel Xeon)."]}